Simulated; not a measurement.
{"formula": "Ba2BN2F", "space_group": "Pnma", "property": "point defect", "of": {"defect": "B vacancy"}, "method": {"name": "HSE06 supercell at one k-point, with the atoms held where r²SCAN left them after a search in PBEsol, and corrected for its size", "program": "VASP 6.6.1, with our DFT code for the band gap and the permittivities, and pydefect 0.10.1 for the correction"}, "notes": ["Charges from +3 to −3 were calculated, in a supercell of 72 atoms whose images lie 10.5 Å apart. There, at one mean-value k-point, away from Γ, VASP relaxed 33 defect structures with PBEsol, and then, with r²SCAN, the best at each charge that the defect held. A relaxation stops, often at its first step in the second functional, once it is predicted to gain under 4 meV more in the first or 8 meV in the second, and that gain is counted. One that runs out of steps may have up to 50 meV left. The size correction (after Kumagai and Oba) uses a static permittivity of 12.8 to 13.0 by axis.", "Each charge's spin was chosen at a k-point that splits degenerate levels, and in PBEsol unless another came close there, so a higher one may be the true one. Only the nearest neighbours are listed, so longer bonds may be left out.", "The remaining notes are on the crystal's structure and ground state.", "The gap in r²SCAN is typically 20 to 30% too narrow, by our tests."], "caution": "Some of these results are doubtful; see the notes after them.", "values": {"host_band_gap_eV": 3.69, "stable_charges": [3, 2, 1, 0, -1, -2, -3], "transition_levels": [{"charges": "+3/+2", "above_valence_band_eV": 0.02, "below_conduction_band_eV": 3.68}, {"charges": "+2/+1", "above_valence_band_eV": 1.22, "below_conduction_band_eV": 2.47}, {"charges": "+1/0", "above_valence_band_eV": 2.49, "below_conduction_band_eV": 1.2}, {"charges": "0/-1", "above_valence_band_eV": 2.68, "below_conduction_band_eV": 1.01}, {"charges": "-1/-2", "above_valence_band_eV": 3.59, "below_conduction_band_eV": 0.11}, {"charges": "-2/-3", "above_valence_band_eV": 3.67, "below_conduction_band_eV": 0.02}]}, "structure": {"cell": {"a": 10.607, "b": 4.192, "c": 10.536}, "sites": [["Ba", "4c", 0.0287, 0.25, 0.1654], ["Ba", "4c", 0.1777, 0.25, 0.5144], ["B", "4c", 0.2226, 0.25, 0.8299], ["N", "4c", 0.1422, 0.25, 0.9293], ["N", "4c", 0.3111, 0.25, 0.7397], ["F", "4c", 0.4495, 0.25, 0.0949]], "relaxed_in": "r²SCAN", "starting_structure": "a guess, made by putting other elements into another crystal's structure, and relaxing or resizing it with learned potentials"}, "ground_state": {"method": "r²SCAN", "program": "our DFT code", "energy_above_hull_meV_per_atom": 0, "magnetic_order": "none"}, "notes_on_the_results": {"notes": ["VASP then ran HSE06 on seven of the defect's structures and on the perfect cell, with the atoms held. Those are the states that were stable in r²SCAN or might become so, and the hybrid hasn't tested any other charge. The valence-band top is the perfect cell's highest level, moved by r²SCAN's step from its k-point to the true top, and the gap of 3.7 eV is HSE06's by our DFT code.", "As the Fermi level rises through the gap, the defect's charge goes from +3 to +2, then +1, then 0, then −1, then −2, then −3. (+3/+2) lies 0.02 eV above the valence-band top and 3.68 eV below the conduction-band bottom. (+2/+1) lies 1.22 eV above the valence-band top and 2.47 eV below the conduction-band bottom. (+1/0) lies 2.49 eV above the valence-band top and 1.20 eV below the conduction-band bottom. (0/−1) lies 2.68 eV above the valence-band top and 1.01 eV below the conduction-band bottom. (−1/−2) lies 3.59 eV above the valence-band top and 0.11 eV below the conduction-band bottom. (−2/−3) lies 3.67 eV above the valence-band top and 0.02 eV below the conduction-band bottom.", "Counting from the valence-band top, the study from r²SCAN's energies, in the same gap, has (+3/+2) at 0.13 eV; (+2/+1) at 1.04 eV; (+1/0) at 2.37 eV; (0/−1) at 2.58 eV; (−1/−2) at 3.55 eV; (−2/−3) at 3.59 eV.", "At a charge of −3, its 2 nearest N (at first 1.34 Å away) move about 0.4 Å outwards. At a charge of −2, with one unpaired electron and 69% of the atoms' spin on three Ba, one N atom nearby moves 1.8 Å, into the empty site, and then has 1 N at 1.34 Å. At a charge of −1, one N atom nearby moves 1.7 Å, into the empty site, and then has 1 N at 1.33 Å. At a charge of 0, with one unpaired electron and 83% of the atoms' spin on two N, one N atom nearby moves 1.7 Å, into the empty site, and then has 1 N at 1.27 Å. At a charge of +1, with two unpaired electrons and 86% of the atoms' spin on two N, one N atom nearby moves 1.5 Å, into the empty site, and then has 1 N at 1.26 Å.", "At a charge of 0, HSE06 leaves a force of 1.3 eV/Å, net of any in the perfect cell, on an atom, so that state might gain up to some tenths of an eV by relaxing.", "At a charge of −1 or above, the vacancy's holes can bond the anions around it in many ways. So further starting structures brought those anions together, or moved one towards the empty site. The most promising new structures, if any, were also relaxed in r²SCAN, and count where it finds them clearly lower. A still lower one isn't ruled out. That near the valence-band top, and at so high a charge, (+3/+2) may not lie in the gap at all, given the error of the correction for the cell's size. That near the conduction-band bottom, and at so high a charge, (−1/−2) and (−2/−3) may not lie in the gap at all, given the error of the correction for the cell's size.", "The charges 0 and −2 are stable by 0.09 eV at most, which is within this method's error, so they may not all be stable. In the study in r²SCAN, the last hole at a charge of +3 is bound hardly more deeply, if at all, than one that traps itself in the perfect crystal, which gains 0.30 eV with its self-interaction avoided. So it may belong or pass to the host, and that charge may not be stable. HSE06 often makes so wide a gap too narrow, by a few tenths of an eV or, in the widest, by over 2 eV, so levels may lie further from one edge or both than is given, and one just inside the true gap may be missed."], "on_the_method": {"known_error": "This sort of defect wasn't checked systematically, but donors' levels deeper than 0.1 eV were 0.3 eV from measured ones on average, and anion vacancies' 0.5 eV."}}, "run_times": {"this_property": ["Our DFT code, r²SCAN single point (24 atoms, 24 k-points): 17 s on 4 vCPUs (AMD EPYC).", "Our DFT code, HSE06 single point with band energies (24 atoms, 32 k-points, bands at 1 k-point): 1.7 min on 32 vCPUs (AMD EPYC).", "Our DFT code, r²SCAN single point with band energies (24 atoms, 63 k-points, bands at 4 k-points): 26 s on 4 vCPUs (AMD EPYC).", "Our DFT code, r²SCAN DFPT Γ-point phonons, permittivity and Born charges with their ground state (24 atoms, 32 k-points, further k-points of its own for the field's response): 66 s on 16 vCPUs (AMD EPYC).", "pydefect, finite-size charge corrections, 41 runs: 2 to 4 s each on 4 vCPUs (AMD EPYC), summing to 93 s.", "Its runs, timed or not, include those on the perfect crystal, and the semilocal search for the defect's structures."]}}